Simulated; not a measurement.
{"formula": "FeP4", "space_group": "P2_1/c", "property": "relaxed structure and ground state", "method": {"name": "LDA", "program": "dft", "in_general": "The crystal is relaxed with density functional theory in a plane-wave PAW code, using LDA, the local density approximation, with spin. DFT starts from a learned potential's guess (PET-MAD or PET-OMat) where that lies near the starting structure, and from the starting structure too where the guess goes far. A few collinear magnetic orders are tried wherever a moment survives, and the relaxation keeps the starting symmetry unless such an order lowers it. All this is at 0 K, for perfectly ordered crystals, without zero-point energy, spin–orbit coupling, a Hubbard U or long-range dispersion forces.", "caveats": ["Its PAW files were made for PBE, and in tests two programs' LDA formation energies typically differed by 0.01 eV per atom, and by 0.02 in oxides."]}, "values": {"volume_Å3_per_atom": 13.79, "density_g_per_cm3": 4.33, "formation_energy_eV_per_atom": -0.51, "band_gap_eV": 0.9, "least_direct_gap_eV": 0.94, "magnetic_order": "none"}, "structure": {"cell": {"a": 4.542, "b": 13.471, "c": 6.899, "beta": 101.51}, "sites": [["Fe", "2a", 0, 0, 0], ["Fe", "4e", 0.1421, 0.1704, 0.3815], ["P", "4e", 0.0666, 0.7249, 0.8649], ["P", "4e", 0.1916, 0.5545, 0.2503], ["P", "4e", 0.2612, 0.6119, 0.6938], ["P", "4e", 0.3426, 0.1068, 0.1468], ["P", "4e", 0.3664, 0.0565, 0.5693], ["P", "4e", 0.4923, 0.2203, 0.9676]], "relaxed_in": "LDA", "starting_structure": "a calculated one from the Materials Project", "before_relaxation": {"space_group": "P2_1/c", "cell": {"a": 4.608, "b": 13.618, "c": 6.985, "beta": 101.53}, "sites": [["Fe", "2a", 0, 0, 0], ["Fe", "4e", 0.1422, 0.1695, 0.3813], ["P", "4e", 0.0733, 0.7249, 0.8643], ["P", "4e", 0.1967, 0.5535, 0.2505], ["P", "4e", 0.264, 0.613, 0.6954], ["P", "4e", 0.3458, 0.1073, 0.1465], ["P", "4e", 0.3687, 0.0559, 0.5707], ["P", "4e", 0.4926, 0.2193, 0.9687]]}}, "notes_on_the_results": {"notes": ["Relaxed FeP₄: space group P2_1/c, 30 atoms in the primitive cell, 13.79 Å³ per atom, 4.33 g/cm³", "Neighbours: Fe1 and Fe2 have 6 P at 2.13 to 2.27 Å [FeP₆ octahedron, angles 77 to 103°]. P1, P2 and P4 have 2 P at 2.16 to 2.23 Å and 2 Fe at 2.18 to 2.27 Å. P3, P5 and P6 have 1 Fe at 2.13 to 2.20 Å and 3 P at 2.16 to 2.27 Å. The shortest Fe–Fe distance is 3.45 Å.", "Formation energy: −0.510 eV per atom, from hcp Fe (space group P6_3/mmc; LDA puts this form 160 meV per atom lower than bcc Fe) and black P (space group Cmce; measured enthalpies usually start from red P or else from white P, which lies higher).", "Magnetism: no moments survive from a start with parallel spins.", "Band gap (LDA): 0.90 eV, indirect, from a point near k = (0.18, 0, −0.41) to a point near k = (0.19, 0, −0.26). At their nearest, the two edges' k-points lie 0.14 Å⁻¹ apart. The least direct gap is 0.94 eV, at a point near k = (0.22, 0, −0.33). Here k is in the reciprocal axes of the conventional cell."]}, "run_times": {"this_calculation": ["The learned potential PET-OMat, first guess at the structure, which DFT may not use (30 atoms): 12 s on 4 vCPUs (AMD EPYC).", "LDA single point (30 atoms, 24 k-points, spin-polarised): 31 s on 4 vCPUs (AMD EPYC).", "LDA single point, 2 runs (30 atoms, 96 k-points): 15 to 25 s each on 16 vCPUs.", "LDA relaxation (30 atoms, 56 k-points, 6 steps): 15 s on 16 vCPUs (AMD EPYC).", "LDA single point with band energies, 3 runs (30 atoms, 72 k-points): from 15 s (bands at 10 k-points) to 31 s (bands at 125 k-points) on 16 vCPUs (Intel Xeon), summing to 68 s.", "Together these used 36 vCPU-minutes."]}}